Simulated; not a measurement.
{"formula": "Na3Tc2O6", "space_group": "C2/m", "property": "magnetic ground state among collinear orders", "method": {"name": "r²SCAN", "program": "dft", "known_error": "On oxides and halides that come out as metals without a U in our tests, it told rightly whether a magnet has a net moment or is an antiferromagnet in 25 of 44, and gave moments to 32 of 38 that have no magnetic order. Its competing phases and elements may have used any of our builds. Put on one zero, their energies agreed within 0.13 meV per atom in nine of ten, but about one magnetic run in fifty ended in another state."}, "notes": ["The moments are spins alone, and a site's is that within a sphere whose radius is about 0.4 of its atom's shortest bond. That holds only a third to three quarters of a 4d or 5d ion's spin.", "A label such as O1 counts that element's sites, in the structure's order.", "Without a U, r²SCAN can turn an insulating oxide or halide with moments into a metal.", "r²SCAN can give a metal moments that are too large, or that the real one lacks, and can choose the wrong order."], "caution": "Some of these results are doubtful; see the notes after them.", "structure": {"cell": {"a": 5.276, "b": 9.5, "c": 5.613, "beta": 106.07}, "sites": [["Na", "2a", 0, 0, 0], ["Na", "4h", 0, 0.1583, 0.5], ["Tc", "4g", 0, 0.3379, 0], ["O", "4i", 0.3111, 0, 0.7994], ["O", "8j", 0.2449, 0.1914, 0.197]], "relaxed_in": "r²SCAN", "starting_structure": "a calculated one from the Open Quantum Materials Database"}, "values": {"magnetic_order": "antiferromagnetic", "kind_of_order_is_decided_in_this_method": true, "net_moment_μB_per_formula_unit": 0.0, "site_moments_μB": {"Tc": [1.37, -1.37], "O1": [0.04, -0.04]}, "list_of_orders": [{"order": "the ground state's order (spins opposed in 2/3 of the Tc–Tc pairs at 3.10 Å, none at 5.30 Å and none at 5.64 Å)", "energy_meV_per_magnetic_atom": -31}, {"order": "spins opposed in 2/3 of the Tc–Tc pairs at 3.10 Å, none at 5.30 Å and all at 5.64 Å", "energy_meV_per_magnetic_atom": -31}, {"order": "spins opposed in 2/3 of the Tc–Tc pairs at 3.10 Å, all at 5.30 Å and none at 5.64 Å", "energy_meV_per_magnetic_atom": -24}, {"order": "spins opposed in 1/3 of the Tc–Tc pairs at 3.10 Å, all at 5.30 Å and none at 5.64 Å", "energy_meV_per_magnetic_atom": -3.4}, {"order": "parallel spins", "energy_meV_per_magnetic_atom": 0}, {"order": "spins opposed in all of the Tc–Tc pairs at 3.10 Å, none at 5.30 Å and none at 5.64 Å", "energy_meV_per_magnetic_atom": 57}]}, "ground_state": {"method": "r²SCAN", "program": "dft", "energy_above_hull_meV_per_atom": 42}, "notes_on_the_results": {"notes": ["By their coarse meshes of k-points, the list's energies can be several meV off.", "Spins are parallel out to 3.08 Å, and opposed in all of the Tc–Tc pairs at 3.12 Å. The spins form alternating (100) layers, 2.5 Å apart.", "This is the lowest state found from 28 collinear starts. The list's distances and energies, per Tc, are from rougher runs with fewer k-points, on one structure close to the final one. With the two compared states relaxed and with the full k-points, this state lies 36 meV per Tc below parallel spins. The list leaves out further states, from −0.6 up."]}}